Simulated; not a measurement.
{"formula": "Ca3Mn3N5", "space_group": "P-1", "property": "electric field gradients and quadrupole couplings", "method": {"name": "r²SCAN", "program": "dft", "known_error": "In our tests on 74 crystals, none a known magnet or with a U, 83 quadrupole couplings lay typically 10% from the measured ones, but small ones can be far off, and in four salts with nearly degenerate d orbitals Fe's Mössbauer splittings were mostly 1.6 to 3 times too large."}, "notes": ["The gradients are for atoms at rest. Vzz is the tensor's principal value of largest size. A coupling is the size of eQVzz/h, for the isotope's tabulated quadrupole moment Q (Stone, IAEA, INDC(NDS)-0833, 2021). A site's number counts its element's sites in the structure's order.", "The gradients are those of the magnetic state, whose order, uneven filling of the orbitals or slight distortion can give a site a gradient or an asymmetry that the structure's symmetry forbids. Where it makes a site's atoms differ, the largest is given. An NQR line leaves out the hyperfine field of that order, which would split it.", "The remaining notes are on the crystal's structure and ground state.", "r²SCAN can choose the wrong magnetic order, or give one to a crystal that really has none."], "caution": "Some of these results are doubtful; see the notes after them.", "structure": {"cell": {"a": 5.728, "b": 6.802, "c": 8.322, "alpha": 106.87, "beta": 106.35, "gamma": 93.78}, "sites": [["Ca", "2i", 0.1457, 0.1793, 0.2002], ["Ca", "2i", 0.1651, 0.3735, 0.8798], ["Ca", "2i", 0.3047, 0.9062, 0.5935], ["Mn", "2i", 0.2042, 0.4521, 0.5691], ["Mn", "2i", 0.3839, 0.6374, 0.2783], ["Mn", "2i", 0.4022, 0.8206, 0.9699], ["N", "2i", 0.1085, 0.553, 0.373], ["N", "2i", 0.2085, 0.7251, 0.0734], ["N", "2i", 0.279, 0.0278, 0.8917], ["N", "2i", 0.3371, 0.2019, 0.5029], ["N", "2i", 0.4488, 0.6075, 0.7992]], "relaxed_in": "r²SCAN", "starting_structure": "a calculated one from the Materials Project"}, "values": {"sites": {"Ca1": {"Vzz_1e21_V_per_m2": -2.18, "asymmetry": 0.73, "isotope": "43Ca", "quadrupole_coupling_size_MHz": 2.15, "highest_NQR_line_MHz": 0.434}, "Ca2": {"Vzz_1e21_V_per_m2": 2.48, "asymmetry": 0.68, "isotope": "43Ca", "quadrupole_coupling_size_MHz": 2.45, "highest_NQR_line_MHz": 0.499}, "Ca3": {"Vzz_1e21_V_per_m2": 4.8, "asymmetry": 0.25, "isotope": "43Ca", "quadrupole_coupling_size_MHz": 4.73, "highest_NQR_line_MHz": 1.01}, "Mn1": {"Vzz_1e21_V_per_m2": -2.76, "asymmetry": 0.79, "Vzz_axis": "at 35° to its shortest bond (to N)", "isotope": "55Mn", "quadrupole_coupling_size_MHz": 22.0, "highest_NQR_line_MHz": 6.03}, "Mn2": {"Vzz_1e21_V_per_m2": -4.88, "asymmetry": 0.32, "Vzz_axis": "at 29° to its shortest bond (to N)", "isotope": "55Mn", "quadrupole_coupling_size_MHz": 39.0, "highest_NQR_line_MHz": 11.5}, "Mn3": {"Vzz_1e21_V_per_m2": -3.89, "asymmetry": 0.51, "Vzz_axis": "at 32° to its shortest bond (to N)", "isotope": "55Mn", "quadrupole_coupling_size_MHz": 31.0, "highest_NQR_line_MHz": 8.9}, "N1": {"Vzz_1e21_V_per_m2": -1.79, "asymmetry": 0.94, "isotope": "14N", "quadrupole_coupling_size_MHz": 0.883, "highest_NQR_line_MHz": 0.871}, "N2": {"Vzz_1e21_V_per_m2": -1.05, "asymmetry": 0.54, "isotope": "14N", "quadrupole_coupling_size_MHz": 0.518, "highest_NQR_line_MHz": 0.458}, "N3": {"Vzz_1e21_V_per_m2": 1.72, "asymmetry": 0.63, "isotope": "14N", "quadrupole_coupling_size_MHz": 0.85, "highest_NQR_line_MHz": 0.771}, "N4": {"Vzz_1e21_V_per_m2": -1.2, "asymmetry": 0.76, "isotope": "14N", "quadrupole_coupling_size_MHz": 0.595, "highest_NQR_line_MHz": 0.56}, "N5": {"Vzz_1e21_V_per_m2": -0.78, "asymmetry": 0.5, "isotope": "14N", "quadrupole_coupling_size_MHz": 0.388, "highest_NQR_line_MHz": 0.339}}}, "ground_state": {"method": "r²SCAN", "program": "dft", "energy_above_hull_meV_per_atom": 47, "magnetic_order": "antiferromagnetic"}, "notes_on_the_results": {"notes": ["By Löwdin's projections, Mn1's d orbitals hold 5.48 electrons, and dxy + dx²−y² − (dxz + dyz)/2 − dz² is +0.03, with z along the axis of Vzz; Mn2's d orbitals hold 5.46 electrons, and dxy + dx²−y² − (dxz + dyz)/2 − dz² is −0.02, with z along the axis of Vzz; Mn3's d orbitals hold 5.50 electrons, and dxy + dx²−y² − (dxz + dyz)/2 − dz² is −0.08, with z along the axis of Vzz. These counts move charge from anions to cations, so they compare only between sites with like neighbours, and to about 0.03 electron. A positive imbalance makes Vzz more positive, but uneven p orbitals, which aren't counted, often outweigh it.", "Where the asymmetry is near 1, Vzz's sign and axis say little.", "The remaining notes are on the crystal's structure and ground state.", "Calculated moments can open a gap as narrow as this crystal's in one that is really a metal, as r²SCAN's do in TaSe₂, though a real gap may also be wider."]}, "run_times": {"this_property": ["r²SCAN single point with electric field gradients (44 atoms, 96 k-points, spin-polarised): 1.8 min on 16 vCPUs (AMD EPYC).", "r²SCAN single point (44 atoms, 96 k-points, spin-polarised): 2.5 min on 16 vCPUs (AMD EPYC).", "Together these used 69 vCPU-minutes."]}}